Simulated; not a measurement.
{"formula": "TaMnGe", "space_group": "Pnma", "property": "orbital make-up of the electronic states", "method": {"name": "r²SCAN, with Löwdin's projections of the states", "program": "our DFT code", "known_error": "In our tests on 61 crystals, our DFT code and VASP agreed within 0.05 eV on a centre and 1 point on a share nine times in ten, but another choice of orbitals often changes a share by 10 to 60% of itself, and typically moves a centre by 0.1 eV, or by 0.3 for an early metal's d and 0.7 for a metal's p."}, "notes": ["Our DFT code projects the states on free atoms' orbitals, made orthogonal by Löwdin's method, and our own script averages over energy, so counts and shares are approximate.", "A shell's centre is the mean energy of the middle 80% of its filled states, over all its element's atoms, and its marks are the means around their 10% and 90% points. Its count includes its share of the bonds, so a formally empty shell has one too.", "Energies are from the Fermi level, and states are counted down to −12 eV, or −17 for Ta 5d, Ge 4s and Ge 4p. A shell may have gaps between its marks, so its centre is a mean and needn't be a level. Weight in a distant band can pull a mark far out, and the centre too.", "Densities of states are of both spins, and are converged to about 5%, except beside narrow peaks and in dips. Those at the Fermi level are averaged over about 0.1 eV, so beside a steep edge they take in its tail.", "The rest of the states lies in shells that aren't named, such as most elements' outer s, or in no orbital, as between the atoms. Most metals' empty p shells aren't projected on, so their neighbours' counts and shares take in part of that weight.", "These states are calculated without spin–orbit coupling, which would split Ta 5d.", "The remaining notes are on the crystal's structure and ground state.", "r²SCAN can give a metal moments that are too large, or that the real one lacks, and can choose the wrong order."], "structure": {"cell": {"a": 6.414, "b": 3.598, "c": 7.644}, "sites": [["Ta", "4c", 0.0409, 0.25, 0.1734], ["Mn", "4c", 0.1365, 0.25, 0.5621], ["Ge", "4c", 0.258, 0.25, 0.8691]], "relaxed_in": "r²SCAN", "starting_structure": "a calculated one from the Open Quantum Materials Database"}, "values": {"filled_shells": {"Ta 5d": {"electrons_per_atom": 4.2, "centre_eV": -2.8, "lower_mark_eV": -6.8, "upper_mark_eV": -0.8}, "Mn 3d": {"electrons_per_atom": 5.9, "centre_eV": -2.31, "lower_mark_eV": -4.5, "upper_mark_eV": -0.7}, "Ge 4s": {"electrons_per_atom": 1.3, "centre_eV": -10.17, "lower_mark_eV": -11.4, "upper_mark_eV": -6.7}, "Ge 4p": {"electrons_per_atom": 3.2, "centre_eV": -4.23, "lower_mark_eV": -6.4, "upper_mark_eV": -1.9}}, "states_at_the_fermi_level_per_eV_per_atom": 0.33, "mean_states_per_eV_per_atom_in_ranges_from_the_fermi_level": {"−1.5 to 0 eV": 0.69, "−0.3 to 0 eV": 0.31, "0 to 0.3 eV": 0.4, "0 to 1.5 eV": 0.61}, "shares_at_the_fermi_level_percent": {"Mn 3d": 47, "Ta 5d": 41, "Ge 4p": 6, "the rest": 5}, "states_at_the_fermi_level_per_eV_per_atom_of_its_element": {"Ta 5d": 0.41, "Mn 3d": 0.48, "Ge 4s": 0.005, "Ge 4p": 0.06}}, "ground_state": {"method": "r²SCAN", "program": "our DFT code", "energy_above_hull_meV_per_atom": 0, "magnetic_order": "ferromagnetic"}, "notes_on_the_results": {"notes": ["Within 1.5 eV of the Fermi level the density of states, per eV and atom and averaged over about 0.1 eV, is highest (0.94) at −1.10 eV. Within 1.5 eV of the Fermi level it is lowest (0.29) at −0.25 eV."]}, "run_times": {"this_property": ["Our DFT code, r²SCAN single point with density of states (12 atoms, 300 k-points, 1,620-point k-mesh for the density of states, spin-polarised): 87 s on 16 vCPUs (Intel Xeon)."]}}